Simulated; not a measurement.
{"formula": "Nb4MoRu3", "space_group": "Pmmm", "property": "Bader charges", "method": {"name": "r²SCAN, with Bader's analysis of the density", "program": "our DFT code", "known_error": "In our tests on over 100 crystals, our DFT code's and VASP's mean charges of an element differed by 0.01 e in the median, and by about 0.3 e at most, in perchlorates, where our DFT code's match a calculation with all the electrons."}, "notes": ["Sites are numbered by element in the order of the structure's list, and are given only where an element's atoms differ by 0.05 e or more.", "A Bader charge is not an oxidation state: in a salt it's usually smaller, and in an alloy it also counts how the atoms share the space.", "Our own script averages the atoms' charges, and gives any maximum of the density on a bond between two like atoms of a non-metal or metalloid to those atoms.", "Electrons between the atoms, as in an electride, count as an atom's unless the density has a maximum there."], "caution": "The crystal's structure or ground state is in some doubt; see the notes after the results.", "structure": {"cell": {"a": 3.209, "b": 4.469, "c": 8.919}, "sites": [["Nb", "1a", 0, 0, 0], ["Nb", "1c", 0, 0, 0.5], ["Nb", "2r", 0, 0.5, 0.246], ["Mo", "1f", 0.5, 0.5, 0], ["Ru", "1h", 0.5, 0.5, 0.5], ["Ru", "2s", 0.5, 0, 0.2574]], "relaxed_in": "r²SCAN", "starting_structure": "a calculated one from the Alexandria database"}, "values": {"mean_charges_e": {"Nb": 1.03, "Mo": -0.52, "Ru": -1.2}, "charges_of_unlike_sites_e": {"Nb1": 0.88, "Nb2": 1.19, "Nb3": 1.02, "Ru1": -1.12, "Ru2": -1.23}, "mean_basin_volumes_Å3": {"Nb": 13.6, "Mo": 17.2, "Ru": 18.7}}, "ground_state": {"method": "r²SCAN", "program": "our DFT code", "energy_above_hull_meV_per_atom": 37, "magnetic_order": "ferromagnetic", "kind_of_order_is_decided_in_this_method": false}, "notes_on_the_results": {"notes": ["The remaining notes are on the crystal's structure and ground state.", "The magnetic order is undecided, since the lowest states are too close to rank with confidence. DFT often gives a metal weak moments that the real one lacks, so this one's may not be real."]}, "run_times": {"this_property": ["Our DFT code, r²SCAN single point with Bader charges (8 atoms, 640 k-points, spin-polarised): 44 s on 16 vCPUs (AMD EPYC)."]}}